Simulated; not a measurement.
{"formula": "K2MnNb6Cl18", "space_group": "R-3", "property": "refractive index and optical absorption", "method": {"name": "r²SCAN+U by independent particles, moved to HSE06's gap, without excitons, local fields, phonons or spin–orbit coupling", "program": "dft", "known_error": "We have no test on magnets, and in our tests on 54 other crystals with direct gaps over 1.2 eV, it missed the refractive index measured below the gap by 3% on average."}, "notes": ["In a magnet one shift for all transitions is crude, and those within an ion's own shell, which colour many such crystals, are missing.", "The onsets share the error of HSE06's gap. In our tests on 44 magnetic insulators of 3d metals, HSE06 missed the measured gap, mostly an edge of absorption, by 0.7 eV on average, and was usually too wide.", "Coordinates of k are in the reciprocal axes of the conventional cell.", "The remaining notes are on the crystal's structure and ground state.", "In our tests on five chlorides and bromides, the gap in r²SCAN with a U was up to 1.5 eV too narrow.", "r²SCAN+U can choose the wrong magnetic order, or give one to a crystal that really has none."], "caution": "The crystal's structure or ground state is in some doubt; see the notes after the results.", "values": {"refractive_index_at_long_wavelengths": 2.52, "electronic_permittivity": 6.35, "refractive_index_at_589_nm": 2.0, "refractive_index_at_589_nm_by_polarisation": {"across c": 1.95, "along c": 2.08}, "birefringence_at_long_wavelengths": 0.009, "birefringence_at_589_nm": 0.131, "abbe_number": null, "onset_of_direct_absorption_at_1_per_μm_eV": 1.57, "onset_above_band_gap_eV": 0.0, "onset_of_direct_absorption_at_10_per_μm_eV": 1.61, "direct_absorption_at_589_nm_per_μm": 0, "efficiency_of_an_ideal_solar_cell_0.5_μm_thick_by_direct_absorption_percent": 18.7}, "structure": {"cell": {"a": 9.226, "c": 25.384}, "sites": [["K", "6c", 0, 0, 0.2775], ["Mn", "3a", 0, 0, 0], ["Nb", "18f", 0.0426, 0.2007, 0.5469], ["Cl", "18f", 0.0293, 0.2436, 0.9413], ["Cl", "18f", 0.0496, 0.2355, 0.389], ["Cl", "18f", 0.0504, 0.2445, 0.1675]], "relaxed_in": "r²SCAN+U (U = 1.7 eV on Mn)", "starting_structure": "a calculated one from the Materials Project"}, "ground_state": {"method": "r²SCAN+U", "program": "dft", "energy_above_hull_meV_per_atom": 0, "magnetic_order": "ferromagnetic", "kind_of_order_is_decided_in_this_method": false}, "notes_on_the_results": {"notes": ["Every transition is moved up by 0.40 eV, which makes the least direct gap 1.57 eV, as in HSE06. That is also its band gap.", "The transition across r²SCAN+U's least direct gap, at the zone-boundary point k = (0, 0, 1.5), is weak: its Kane energy 2|p|²/m is 0.60 eV, as a mean over polarisations (0.00 across c and 1.8 along c). That is summed over the 2 transitions within about 0.03 eV of the lowest. The first transition at that point whose mean Kane energy is 1 eV or more lies 0.07 eV higher. But absorption is strong just above that gap, so the transition across the least direct gap doesn't describe the edge.", "The polarisations' onsets lie close together: their spread, from where one reaches 1 per μm to where all do, is 0.01 eV.", "Up to 9 eV, the mean ε₂, smoothed, has 7 peaks, of which the lowest in energy and the most prominent are 11 at 1.7 eV, 9.8 at 3.2 eV, 11 at 4.8 eV and 4.3 at 6.6 eV.", "The mean index rises by 2.0601 from 656 to 486 nm, for an Abbe number of 0.5, which doesn't count, since the crystal absorbs at or near those wavelengths.", "Sunlight (AM1.5G) offers 26.5 mA/cm² above the band gap of 1.57 eV, of which a film 500 nm thick on a mirror, with no reflection at its front, absorbs 16.1. With only the radiative loss of a perfect absorber with that gap, a film's efficiency would be 18.7%.", "The remaining notes are on the crystal's structure and ground state.", "The magnetic order is undecided, since the lowest states are too close to rank with confidence. The spins lie 9.2 Å or more apart and hardly couple, so they would be paramagnetic at all but the lowest temperatures."]}, "run_times": {"this_property": ["HSE06 single point with band energies (27 atoms, 16 k-points, bands at 2 k-points, spin-polarised): 92 s on 16 vCPUs (AMD EPYC).", "PBEsol+U single point (27 atoms, 9 k-points, spin-polarised): 16 s on 4 vCPUs (AMD EPYC).", "HSE06 single point (27 atoms, 16 k-points, spin-polarised): 3.4 min on 16 vCPUs (AMD EPYC).", "r²SCAN+U single point with independent-particle optics, 2 runs (27 atoms, 4×4×4 k-mesh, spin-polarised): 54 s (1 k-point for the optics, 74 empty bands) and 42 min (151 empty bands) on 16 vCPUs (AMD EPYC).", "Together these used 13 vCPU-hours."]}}